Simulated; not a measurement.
{"formula": "Ag5Zn2Ga2", "space_group": "P-1", "property": "Bader charges", "method": {"name": "r²SCAN, with Bader's analysis of the density", "program": "our DFT code", "known_error": "In our tests on over 100 crystals, our DFT code's and VASP's mean charges of an element differed by 0.01 e in the median, and by about 0.3 e at most, in perchlorates, where our DFT code's match a calculation with all the electrons."}, "notes": ["Sites are numbered by element in the order of the structure's list, and are given only where an element's atoms differ by 0.05 e or more.", "A Bader charge is not an oxidation state: in a salt it's usually smaller, and in an alloy it also counts how the atoms share the space.", "Our own script averages the atoms' charges, and gives any maximum of the density on a bond between two like atoms of a non-metal or metalloid to those atoms.", "Electrons between the atoms, as in an electride, count as an atom's unless the density has a maximum there."], "structure": {"cell": {"a": 4.845, "b": 4.894, "c": 6.616, "alpha": 82.35, "beta": 74.69, "gamma": 78.01}, "sites": [["Ag", "1a", 0, 0, 0], ["Ag", "2i", 0.3191, 0.6758, 0.6602], ["Ag", "2i", 0.4293, 0.8943, 0.2295], ["Zn", "2i", 0.1167, 0.2306, 0.5578], ["Ga", "2i", 0.2255, 0.4459, 0.1158]], "relaxed_in": "r²SCAN", "starting_structure": "a calculated one from the Alexandria database"}, "values": {"mean_charges_e": {"Ag": -0.16, "Zn": 0.25, "Ga": 0.14}, "charges_of_unlike_sites_e": {"Ag1": -0.12, "Ag2": -0.18, "Ag3": -0.15}, "mean_basin_volumes_Å3": {"Ag": 17.6, "Zn": 13.9, "Ga": 16.0}}, "ground_state": {"method": "r²SCAN", "program": "our DFT code", "energy_above_hull_meV_per_atom": 56, "magnetic_order": "none"}, "run_times": {"this_property": ["Our DFT code, r²SCAN single point with Bader charges (9 atoms, 600 k-points): 30 s on 16 vCPUs (AMD EPYC)."]}}